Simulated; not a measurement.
{"formula": "Ba3GdIrO6", "space_group": "R-3c", "property": "Mössbauer parameters", "of": {"nucleus": "193Ir"}, "method": {"name": "r²SCAN", "program": "dft", "known_error": "These runs use the DFT code's usual PAW data, as the ground state did."}, "notes": ["The hyperfine field rests on the calculated magnetic order, leaves out its orbital and dipolar parts, which can be as large, and isn't given as a value. It has hardly been tested at this nucleus, and may be several times off.", "Spin–orbit coupling is left out, which can move the gradients at and beside Gd and Ir. In our tests it moved some heavy elements' by next to nothing, and Bi's in Bi₂Se₃ by over half.", "The gradients are those of the magnetic state, whose order, uneven filling of the orbitals or slight distortion can give a site a gradient or an asymmetry that the structure's symmetry forbids.", "The remaining notes are on the crystal's structure and ground state.", "The gap in r²SCAN is typically 20 to 30% too narrow, by our tests.", "With spin–orbit coupling a gap in r²SCAN is usually too narrow, so it needn't be nearer the real one than the gap without.", "r²SCAN can choose the wrong magnetic order, or give one to a crystal that really has none."], "caution": "The crystal's structure or ground state is in some doubt; see the notes after the results.", "structure": {"cell": {"a": 10.309, "c": 11.707}, "sites": [["Ba", "18e", 0.3675, 0, 0.25], ["Gd", "6a", 0, 0, 0.25], ["Ir", "6b", 0, 0, 0], ["O", "36f", 0.0185, 0.1698, 0.3877]], "relaxed_in": "r²SCAN", "starting_structure": "a guess, made by putting other elements into another crystal's structure, and relaxing or resizing it with learned potentials"}, "values": {"sites": {"Ir": {"isomer_shift_mm_per_s": -1.85, "quadrupole_splitting_mm_per_s": 0.68, "Vzz_1e21_V_per_m2": 4.44, "asymmetry": 0, "Vzz_axis": "along c", "contact_hyperfine_field_T": null}}}, "ground_state": {"method": "r²SCAN", "program": "dft", "energy_above_hull_meV_per_atom": 0, "magnetic_order": "antiferromagnetic", "kind_of_order_is_decided_in_this_method": false}, "notes_on_the_results": {"notes": ["The parameters are for atoms at rest. Velocities are for the γ ray of 73 keV. The splitting has the sign of eQVzz, for the ground level's tabulated quadrupole moment Q of +751 mb (Stone, IAEA, INDC(NDS)-0833, 2021).", "At Ir the calculation gives a contact hyperfine field of zero.", "By Löwdin's projections in the DFT code, Ir's d orbitals hold 7.36 electrons, and dxy + dx²−y² − (dxz + dyz)/2 − dz² is +0.16, with z along the axis of Vzz. These counts move charge from anions to cations, so they compare only between sites with like neighbours, and to about 0.03 electron. A positive imbalance makes Vzz more positive, but uneven p orbitals, which aren't counted, often outweigh it.", "The isomer shift is against Ir metal, from the density at the nucleus by a straight line that is fitted to the measured shifts of 7 sites. So few sites make the known error itself unsure, and five of them are complex ions, which we calculated in salts of our own choice.", "The remaining notes are on the crystal's structure and ground state.", "The magnetic order is undecided, since the lowest states are too close to rank with confidence.", "The gap depends on the order: in r²SCAN and on the same k-points, another state, with a net moment of 7.0 μB per formula unit, has a gap that is 0.09 eV narrower."]}, "run_times": {"this_property": ["r²SCAN single point with electric field gradients (22 atoms, 112 k-points, spin-polarised): 1.7 min on 4 vCPUs (Intel Xeon).", "r²SCAN single point (22 atoms, 112 k-points, spin-polarised): 66 s on 16 vCPUs (Intel Xeon).", "Together these used 24 vCPU-minutes."]}}